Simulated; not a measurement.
{"formula": "KTl2PuF6", "space_group": "C2/m", "property": "relaxed structure and formation energy", "method": {"name": "r²SCAN", "program": "dft", "known_error": "On compounds of Pa to Cm in our tests, with or without rVV10, it missed over 50 measured formation enthalpies by 0.07 to 0.08 eV per atom and 147 volumes by 2.2% on average."}, "notes": ["A learned potential took the relaxation's first steps, and DFT finished it. No distortion of lower symmetry was looked for, except any that an order of spins or orbitals brings, so the crystal may be unstable against one.", "The values with spin–orbit coupling rest on a further run, with no atom moved and the spins started along c. All the others leave it out. With Pa to Cm we haven't tested the coupling's effect on the formation energy against measurement, and it can differ much between functionals and between programs.", "The hull is built from a list of measured and predicted phases of these elements, in the same method. Most of those were relaxed by a learned potential and then loosely by DFT, which in a few left the potential's cell as it was.", "In our tests the cohesive energies of Th to Cm missed by up to 1 eV per atom.", "Without spin–orbit coupling, which lowers free atoms of Tl, Pb, Bi and Po, the cohesive energy is too high.", "The density takes Pu's mass number as 244.", "A label such as F1 counts that element's sites, in the structure's order.", "The formation energy is relative to bcc K, hcp Tl, distorted δ-Pu (not its usual form, antiferromagnetic in r²SCAN, unlike the real metal) and F₂ molecules.", "Our list of phases has no other structure of this formula, so none was compared.", "A partly filled 5f shell has several states in r²SCAN, and a calculation can end in one that is up to 0.1 eV per atom above the lowest, with another gap and another ranking of the magnetic orders.", "The moments on plutonium are the spins alone, without the orbital moment, which opposes the spin and is usually as large or larger. The real moments on plutonium, and their order, may be quite different, or they may vanish. With five 5f electrons plutonium's real moment is about 1 μB at most, and with six it is zero, so a larger spin here doesn't mean a larger real moment.", "Plutonium has no stable isotope, so this crystal is radioactive.", "With spin–orbit coupling a gap in r²SCAN is usually too narrow, so it needn't be nearer the real one than the gap without.", "r²SCAN can choose the wrong magnetic order, or give one to a crystal that really has none."], "caution": "Some of these results are doubtful; see the notes after them.", "structure": {"cell": {"a": 11.65, "b": 6.422, "c": 6.81, "beta": 126.35}, "sites": [["K", "2a", 0, 0, 0], ["Tl", "4i", 0.2548, 0, 0.7237], ["Pu", "2d", 0, 0.5, 0.5], ["F", "4i", 0.2699, 0, 0.1701], ["F", "8j", 0.0785, 0.2639, 0.3487]], "relaxed_in": "r²SCAN", "before_relaxation": {"source": "a calculated one from the Alexandria database", "space_group": "C2/m", "cell": {"a": 11.647, "b": 6.676, "c": 6.821, "beta": 125.49}, "sites": [["K", "2a", 0, 0, 0], ["Tl", "4i", 0.2505, 0, 0.72], ["Pu", "2d", 0, 0.5, 0.5], ["F", "4i", 0.2756, 0, 0.1639], ["F", "8j", 0.0731, 0.2662, 0.3431]]}}, "values": {"formation_energy_eV_per_atom": -2.962, "energy_above_hull_meV_per_atom": 72, "cohesive_energy_eV_per_atom": 4.32, "band_gap_eV": 0.29, "gap_is_direct": false, "least_direct_gap_eV": 0.34, "density_g_per_cm3": 6.52, "volume_Å3_per_atom": 20.52, "magnetic_order": "ferromagnetic", "kind_of_order_is_decided_in_this_method": false, "net_moment_μB_per_formula_unit": 5.0, "formation_energy_with_spin_orbit_eV_per_atom": -2.912, "band_gap_with_spin_orbit_eV": 0.0, "dimensions_of_bonding": 3, "is_polar": false, "nearest_neighbours_Å": {"Pu–F": 2.26, "K–F": 2.6, "Tl–F": 2.72}, "neighbours": {"K": "6 F (4 at 2.60 and 2 at 2.63 Å) [KF₆ octahedron, angles 81 to 99°]", "Tl": "5 F (2 at 2.72, 2 at 2.73 and 1 at 2.94 Å) [2 more F at 3.34 Å]", "Pu": "6 F (2 at 2.26 and 4 at 2.31 Å) [PuF₆ octahedron, angles 82 to 98°]", "F1": "1 Pu at 2.26 Å, 1 K at 2.63 Å and 1 Tl at 2.94 Å", "F2": "1 Pu at 2.31 Å, 1 K at 2.60 Å and 2 Tl at 2.72 and 2.73 Å"}, "shortest_distances_of_other_pairs_Å": {"K–Tl": 3.95, "Tl–Pu": 3.96}, "lowest_mixture_of_other_formulas": [{"formula": "KPuF4", "space_group": "Pnma", "share_of_atoms": 0.6, "formation_energy_eV_per_atom": -3.803, "structure_is_by_analogy": true}, {"formula": "TlF", "space_group": "Pbcm", "share_of_atoms": 0.4, "formation_energy_eV_per_atom": -1.882, "structure_is_from": "the Materials Project"}], "energy_above_that_mixture_meV_per_atom": 72}, "notes_on_the_results": {"notes": ["The lowest orders that were compared lie within 1 meV per magnetic atom of each other, so in this method the crystal would order only below about 10 K, if at all, unless other pairs of spins couple more strongly.", "Through its 5 F, Tl shares edges with 2 Tl and 1 Pu, and corners with 3 Pu. Through its 6 F, Pu shares edges with 2 Tl, and corners with 6 Tl. That count leaves out K.", "The magnetic order is undecided, since the lowest states are too close to rank with confidence.", "The gap depends on the order: in r²SCAN and on the same k-points, another state, with opposed spins and no net moment, has a gap that is 0.06 eV wider.", "The band gap is indirect, from Γ to the zone-boundary point k = (1, 0, 0). Both edges of the gap belong to the majority spin. The least direct gap within one spin lies at the zone-boundary point k = (1, 0, 0). r²SCAN puts the filled 5f levels of plutonium too high and the empty ones too low, so the real gap may be much wider than r²SCAN's, as it was by 1.5 to 2 eV in our tests of three dioxides. Here k is in the reciprocal axes of the conventional cell.", "With spin–orbit coupling it has no gap, as the valence and conduction bands, of both spins together, overlap by at least 0.04 eV."]}, "run_times": {"relaxation_and_ground_state": ["The learned potential PET-OMat, first guess at the structure, which DFT may not use (10 atoms): 17 s on 4 vCPUs (AMD EPYC).", "r²SCAN single point, 5 runs (10 atoms, spin-polarised): from 43 s (48 k-points) to 64 s (120 k-points, light settings) on 4 vCPUs (Intel Xeon), summing to 4.6 min.", "r²SCAN single point, 6 runs (spin-polarised): from 22 s (20 atoms, 64 k-points, light settings) to 86 s (20 atoms, 60 k-points, light settings) on 16 vCPUs, summing to 5.6 min.", "r²SCAN relaxation, 4 runs (spin-polarised): from 62 s (10 atoms, 192 k-points, 2 steps) to 3.5 min (10 atoms, 96 k-points, 16 steps) on 16 vCPUs (Intel Xeon), summing to 7.0 min.", "r²SCAN single point with band energies, 2 runs (10 atoms, 192 k-points, spin-polarised): 41 s (bands at 10 k-points) and 54 s (bands at 183 k-points) on 16 vCPUs (Intel Xeon).", "r²SCAN single point with band energies (10 atoms, 4×4×4 k-mesh, bands at 13 k-points, spin-polarised): 1.7 min on 4 vCPUs (Intel Xeon).", "r²SCAN+SOC single point with band energies (10 atoms, 4×4×4 k-mesh, bands at 13 k-points): 3.0 min on 16 vCPUs (Intel Xeon).", "Together these used 5.0 vCPU-hours."]}}